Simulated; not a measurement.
{"formula": "SrFeTi(PO4)3", "space_group": "R3c", "property": "Bader charges", "method": {"name": "r²SCAN+U (U = 2.5 eV on Fe and 1.4 eV on Ti), with Bader's analysis of the density", "program": "our DFT code", "known_error": "In our tests on over 100 crystals, our DFT code's and VASP's mean charges of an element differed by 0.01 e in the median, and by about 0.3 e at most, in perchlorates, where our DFT code's match a calculation with all the electrons."}, "notes": ["Sites are numbered by element in the order of the structure's list, and are given only where an element's atoms differ by 0.05 e or more.", "A Bader charge is not an oxidation state: in a salt it's usually smaller, and in an alloy it also counts how the atoms share the space.", "Our own script averages the atoms' charges, and gives any maximum of the density on a bond between two like atoms of a non-metal or metalloid to those atoms.", "The remaining notes are on the crystal's structure and ground state.", "In our tests on oxides, the gap in r²SCAN with a U missed measured ones by 0.5 eV on average, and was about as often too wide as too narrow.", "r²SCAN+U can choose the wrong magnetic order, or give one to a crystal that really has none."], "values": {"mean_charges_e": {"Sr": 1.73, "Fe": 2.09, "Ti": 2.51, "P": 3.9, "O": -1.5}, "charges_of_unlike_sites_e": {"O1": -1.51, "O2": -1.51, "O3": -1.45, "O4": -1.54}, "mean_basin_volumes_Å3": {"Sr": 18.8, "Fe": 7.3, "Ti": 6.8, "P": 2.8, "O": 16.0}}, "structure": {"cell": {"a": 8.515, "c": 22.605}, "sites": [["Sr", "6a", 0, 0, 0.0006], ["Fe", "6a", 0, 0, 0.1483], ["Ti", "6a", 0, 0, 0.3493], ["P", "18b", -0.0011, 0.2881, 0.2478], ["O", "18b", 0.0386, 0.1935, 0.908], ["O", "18b", 0.0365, 0.2111, 0.1927], ["O", "18b", 0.1616, 0.4649, 0.9706], ["O", "18b", 0.1578, 0.4798, 0.2557]], "relaxed_in": "r²SCAN+U (U = 2.5 eV on Fe and 1.4 eV on Ti)", "starting_structure": "a calculated one from the Materials Project"}, "ground_state": {"method": "r²SCAN+U", "program": "our DFT code", "energy_above_hull_meV_per_atom": 4, "magnetic_order": "antiferromagnetic"}, "run_times": {"this_property": ["Our DFT code, r²SCAN+U single point with Bader charges (36 atoms, 108 k-points, spin-polarised): 84 s on 16 vCPUs (AMD EPYC)."]}}